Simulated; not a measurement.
{"formula": "Cs2Sc2Sb2O7", "space_group": "P-3m1", "property": "band gap", "method": {"name": "HSE06, without phonons or spin–orbit coupling, but for the values that name the coupling", "program": "dft", "known_error": "In our tests on crystals other than halides to which it gave 4 to 6 eV, HSE06 missed 14 measured band gaps by 0.4 eV on average, nearly always too narrow, and 28 edges of absorption by as much, either way."}, "notes": ["The change that spin–orbit coupling makes to the gap is from HSE06 made self-consistent with it."], "structure": {"cell": {"a": 6.16, "c": 8.994}, "sites": [["Cs", "2d", "1/3", "2/3", 0.4033], ["Sc", "2c", 0, 0, 0.211], ["Sb", "2d", "1/3", "2/3", 0.831], ["O", "1a", 0, 0, 0], ["O", "6i", 0.1775, 0.8225, 0.7169]], "relaxed_in": "r²SCAN", "starting_structure": "a calculated one from the Open Quantum Materials Database"}, "values": {"band_gap_eV": 4.66, "gap_type": "indirect", "valence_top_at": "Γ", "conduction_bottom_at": "K", "least_direct_gap_eV": 4.84, "least_direct_gap_at": "K", "band_gap_with_spin_orbit_eV": 4.66, "least_direct_gap_with_spin_orbit_eV": 4.83}, "ground_state": {"method": "r²SCAN", "program": "dft", "energy_above_hull_meV_per_atom": 61, "band_gap_eV": 3.96, "band_gap_with_spin_orbit_eV": 3.95, "magnetic_order": "none"}, "run_times": {"this_property": ["HSE06 single point with band energies (13 atoms, 18 k-points, bands at 2 k-points): 14 s on 16 vCPUs (Intel Xeon).", "HSE06 single point (13 atoms, 18 k-points): 7 s on 16 vCPUs (Intel Xeon).", "HSE06+SOC single point (13 atoms, 18 k-points): 66 s on 16 vCPUs (Intel Xeon).", "Together these used 23 vCPU-minutes."]}}